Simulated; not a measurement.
{"formula": "MnNi6Al", "space_group": "P4/mmm", "property": "magnetocrystalline anisotropy and orbital moments", "method": {"name": "r²SCAN with spin–orbit coupling, in the projected form, by second variation, summed by tetrahedra", "program": "dft", "known_error": "On 20 ferromagnetic metals in our tests, given their measured structures and orders, it had the measured easy direction for 16 and the anisotropy constant within a factor of two for 10, but another order can reverse its sign. r²SCAN has no unique form for spins that can tilt. On 60 random magnets with small cells, in the DFT code but with smearing, older PAW data and coarser k-meshes, the spin–orbit part in its multicollinear form, which we trust less, differed from the projected form's by a median of 21%, and had the other sign for 6. In the projected form, second variation came within 10% of self-consistent runs for 56 of the 58 of those that had both."}, "notes": ["The anisotropy field is 2K/M, the magnetic hardness is √(K/μ₀M²), and the bound on the energy product is for a coercivity as large as that field.", "The anisotropy is for 0 K, and includes the dipolar energy. We haven't tested the orbital moments against measurements.", "An element's sites are numbered as they come in the structure.", "The remaining notes are on the crystal's structure and ground state.", "r²SCAN can give a metal moments that are too large, or that the real one lacks, and can choose the wrong order."], "caution": "Some of these results are doubtful; see the notes after them.", "structure": {"cell": {"a": 5.004, "c": 3.535}, "sites": [["Mn", "1a", 0, 0, 0], ["Ni", "2f", 0, 0.5, 0], ["Ni", "4k", 0.251, 0.251, 0.5], ["Al", "1c", 0.5, 0.5, 0]], "relaxed_in": "r²SCAN", "starting_structure": "a calculated one from the Alexandria database"}, "values": {"anisotropy_constant_MJ_per_m3": 0.08, "anisotropy_energy_meV_per_magnetic_atom": 0.0063, "easy_axis": "c", "direction_is_clear_of_the_k_point_error": true, "anisotropy_field_T": 0.24, "magnetic_hardness_parameter": 0.37, "bound_on_the_energy_product_kJ_per_m3": 116, "spin_magnetisation_T": 0.85, "orbital_moments_μB": {"spins along c": {"Mn": 0.013, "Ni1": 0.024, "Ni2": 0.029}, "spins along a": {"Mn": 0.014, "Ni1": 0.03, "Ni2": 0.027}}}, "measured": ["Measured on AlMnNi6 (alloy, Pm-3m): saturation moment per atom 0.4662 μB (vibrating sample magnetometer down to 4.2 K)."], "ground_state": {"method": "r²SCAN", "program": "dft", "energy_above_hull_meV_per_atom": 11, "magnetic_order": "ferromagnetic"}, "notes_on_the_results": {"notes": ["Spin–orbit coupling is added to the collinear state by second variation. In r²SCAN the spin moments within atomic spheres are Mn 3.52, Ni1 0.56, Ni2 0.57, Al −0.04 μB. The magnetic atoms are taken to be those of Mn, Ni1 and Ni2.", "The easy axis is c. Spins at right angles to it, along a, cost 0.0063 meV per magnetic atom more, so K = 0.080 MJ/m³, to within about 0.024 from the k-points and how they are summed.", "In meV per magnetic atom, the energy along a less that along c is made of +0.0012 from spin–orbit coupling in second variation with smearing, +0.0010 from removing the smearing and +0.0041 from the dipolar fields between the atoms (without a sample's shape). Half the change in each element's spin–orbit energy is Mn −0.0026, Ni +0.0039, Al −0.0001. That splits what two elements cause together equally between them, and would add up to the first part if second order were exact. The shares leave out what removing the smearing adds, so they are at best a rough guide to which element causes the anisotropy.", "Orbital moments are means over a site's atoms, projected on orthogonalised (Löwdin) atomic orbitals, in second variation, and positive where parallel to the atom's spin.", "The elements' parts nearly cancel, so second variation may be far off a self-consistent result.", "The dipolar part is summed over the spin density of the run without spin–orbit coupling. It leaves out each atom's field on itself, taking an atom to be all the points that lie nearest to it. With touching spheres as the atoms, it would be +0.0040 meV per magnetic atom, in place of +0.0041.", "In its projected form, r²SCAN sees the spin density only along the direction that is being tested, so a tilt of the spins away from that direction has no exchange field.", "The finest k-mesh has 3,456 points. The directions' energies are summed on it by tetrahedra, which have no smearing but converge more slowly with the k-mesh. The density, the spin and orbital moments and the elements' shares have a Gaussian smearing of 0.1 eV. The PAW data and the cutoff, of 528 eV, are the defaults of the DFT code."]}, "run_times": {"this_property": ["r²SCAN single point (8 atoms, 432 k-points, spin-polarised): 16 s on 4 vCPUs (Intel Xeon).", "NumPy and SciPy, dipolar sum over the spin density: 4 s on 4 vCPUs (Intel Xeon).", "r²SCAN single point with force-theorem magnetic anisotropy, continued from the converged state (8 atoms, 432 k-points, 3,456-point k-mesh for the non-self-consistent bands, spin-polarised): 2.0 min on 4 vCPUs (Intel Xeon).", "Together these used 9.5 vCPU-minutes."]}}